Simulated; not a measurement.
{"formula": "ScCrO2Cl2", "space_group": "Pmm2", "property": "refractive index and optical absorption", "method": {"name": "r²SCAN+U+rVV10 by independent particles, moved to HSE06's gap, without excitons, local fields, phonons or spin–orbit coupling", "program": "dft", "known_error": "We have no test on magnets, and in our tests on 54 other crystals with direct gaps over 1.2 eV, it missed the refractive index measured below the gap by 3% on average."}, "notes": ["In a magnet one shift for all transitions is crude, and those within an ion's own shell, which colour many such crystals, are missing. Local fields would lower the index and the absorption most for light polarised perpendicular to its layers. In our tests on four layered semiconductors, that index less the one within the layers was 0.2 to 0.6 too high, so a large birefringence may be half the real one, and a small one many times too small or of the wrong sign.", "The onsets share the error of HSE06's gap. In our tests on 44 magnetic insulators of 3d metals, HSE06 missed the measured gap, mostly an edge of absorption, by 0.7 eV on average, and was usually too wide.", "The remaining notes are on the crystal's structure and ground state.", "In our tests on oxides, the gap in r²SCAN with a U missed measured ones by 0.5 eV on average, and was about as often too wide as too narrow.", "r²SCAN+U+rVV10 can choose the wrong magnetic order, or give one to a crystal that really has none."], "caution": "The crystal's structure or ground state is in some doubt; see the notes after the results.", "values": {"refractive_index_at_long_wavelengths": 1.94, "electronic_permittivity": 3.75, "refractive_index_at_589_nm": 1.99, "refractive_index_at_589_nm_by_polarisation": {"along a": 2.05, "along b": 1.96, "along c": 1.95}, "birefringence_at_long_wavelengths": 0.098, "birefringence_at_589_nm": 0.103, "abbe_number": 26, "onset_of_direct_absorption_at_1_per_μm_eV": 3.74, "onset_above_band_gap_eV": 0.19, "onset_of_direct_absorption_at_10_per_μm_eV": 4.6, "direct_absorption_at_589_nm_per_μm": 0, "efficiency_of_an_ideal_solar_cell_0.5_μm_thick_by_direct_absorption_percent": 0.4}, "structure": {"cell": {"a": 3.324, "b": 3.918, "c": 7.875}, "sites": [["Sc", "1a", 0, 0, 0], ["Cr", "1d", 0.5, 0.5, 0.2251], ["O", "1b", 0, 0.5, 0.072], ["O", "1c", 0.5, 0, 0.1668], ["Cl", "1b", 0, 0.5, 0.435], ["Cl", "1c", 0.5, 0, 0.7661]], "relaxed_in": "r²SCAN+U+rVV10 (U = 1 eV on Cr)", "starting_structure": "a calculated one from the Open Quantum Materials Database"}, "ground_state": {"method": "r²SCAN+U+rVV10", "program": "dft", "energy_above_hull_meV_per_atom": 53, "magnetic_order": "ferromagnetic", "kind_of_order_is_decided_in_this_method": false}, "notes_on_the_results": {"notes": ["Every transition is moved up by 1.39 eV, which makes the least direct gap 3.74 eV, as in HSE06. The band gap in HSE06 is 3.55 eV, and without phonons nothing is absorbed between the two.", "The transition across r²SCAN+U+rVV10's least direct gap, at Γ, is weak: its Kane energy 2|p|²/m is 0.87 eV, as a mean over polarisations (0.00 along a, 2.6 along b and 0.00 along c). The first transition at that point whose mean Kane energy is 1 eV or more lies 2.47 eV higher.", "Some polarisation reaches 1 per μm at 3.74 eV, and at 4.52 eV all of them do, a spread of 0.77 eV. By axis, it is first reached at 4.52 eV along a, 3.74 eV along b and 4.37 eV along c.", "Up to 11 eV, the mean ε₂, smoothed by 0.1 eV, has peaks of 0.69 at 3.9 eV, 0.80 at 4.7 eV, 5.0 at 7.1 eV and 4.3 at 9.5 eV.", "The remaining notes are on the crystal's structure and ground state.", "The magnetic order is undecided, since the lowest states are too close to rank with confidence.", "The gap depends on the order: in r²SCAN+U+rVV10 and on the same k-points, another state, with opposed spins and no net moment, has a gap that is 0.06 eV wider."]}, "run_times": {"this_property": ["HSE06 single point with band energies (6 atoms, 64 k-points, bands at 3 k-points, spin-polarised): 16 s on 16 vCPUs (Intel Xeon).", "r²SCAN+U+rVV10 single point with independent-particle optics (6 atoms, 384 k-points, 192-point k-mesh for the optics, 59 bands, k·p interpolation between the k-points, spin-polarised): 76 s on 4 vCPUs (Intel Xeon).", "r²SCAN+U+rVV10 single point with independent-particle optics (6 atoms, 384 k-points, 1 k-point for the optics, 20 empty bands, spin-polarised): 73 s on 4 vCPUs (Intel Xeon).", "Together these used 14 vCPU-minutes."]}}